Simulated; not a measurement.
{"formula": "CaRu2", "space_group": "P6_3/mmc", "property": "magnetocrystalline anisotropy and orbital moments", "method": {"name": "r²SCAN with spin–orbit coupling, in the projected form, by second variation, summed by tetrahedra, without the spins' canting", "program": "dft", "known_error": "On 20 ferromagnetic metals in our tests, given their measured structures and orders, it had the measured easy direction for 16 and the anisotropy constant within a factor of two for 10, but another order can reverse its sign. r²SCAN has no unique form for spins that can tilt. On 60 random magnets with small cells, in the DFT code but with smearing, older PAW data and coarser k-meshes, the spin–orbit part in its multicollinear form, which we trust less, differed from the projected form's by a median of 21%, and had the other sign for 6."}, "notes": ["The anisotropy field is 2K/M, the magnetic hardness is √(K/μ₀M²), and the bound on the energy product is for a coercivity as large as that field.", "The anisotropy is for 0 K, and includes the dipolar energy. We haven't tested the orbital moments against measurements.", "An element's sites are numbered as they come in the structure."], "caution": "The crystal's structure or ground state is in some doubt; see the notes after the results.", "values": {"anisotropy_constant_MJ_per_m3": 1.31, "anisotropy_energy_meV_per_magnetic_atom": 0.22, "easy_axis": "c", "direction_is_clear_of_the_k_point_error": true, "anisotropy_field_T": 16, "magnetic_hardness_parameter": 6.37, "bound_on_the_energy_product_kJ_per_m3": 8, "spin_magnetisation_T": 0.2, "orbital_moments_μB": {"spins along c": {"Ru1": 0.033, "Ru2": 0.041}, "spins along [120]": {"Ru1": 0.031, "Ru2": 0.025}}}, "structure": {"cell": {"a": 5.276, "c": 8.752}, "sites": [["Ca", "4f", "1/3", "2/3", 0.065], ["Ru", "2a", 0, 0, 0], ["Ru", "6h", 0.8287, 0.6574, 0.25]], "relaxed_in": "r²SCAN", "starting_structure": "a calculated one from the Open Quantum Materials Database"}, "ground_state": {"method": "r²SCAN", "program": "dft", "energy_above_hull_meV_per_atom": 67, "magnetic_order": "ferromagnetic", "kind_of_order_is_decided_in_this_method": false}, "notes_on_the_results": {"notes": ["Spin–orbit coupling is added to the collinear state by second variation. In r²SCAN the spin moments within atomic spheres are Ca −0.04, Ru1 0.41, Ru2 0.50 μB.", "The easiest direction is c. Spins along [120] cost 0.215 meV per magnetic atom more, and along a, the hardest, 0.219. The barrier between the first two is K = 1.31 MJ/m³, to within about 0.08 from the k-points and how they are summed.", "In meV per magnetic atom, the energy along [120] less that along c is made of +0.206 from spin–orbit coupling in second variation with smearing, +0.010 from removing the smearing and +0.000 from the dipolar fields between the atoms (without a sample's shape). Half the change in each element's spin–orbit energy is Ca +0.003, Ru +0.180. That splits what two elements cause together equally between them, and would add up to the first part if second order were exact.", "Orbital moments are means over a site's atoms, projected on orthogonalised (Löwdin) atomic orbitals, in second variation, and positive where parallel to the atom's spin.", "The dipolar part is summed over the spin density of the run without spin–orbit coupling. It leaves out each atom's field on itself, taking an atom to be all the points that lie nearest to it.", "In its projected form, r²SCAN sees the spin density only along the direction that is being tested, so a tilt of the spins away from that direction has no exchange field. Symmetry lets the spins cant when they lie along some of these directions. The projected form leaves out the energy of that canting, which can exceed the whole anisotropy, and reverse its sign.", "The finest k-mesh has 4,860 points. The directions' energies are summed on it by tetrahedra, which have no smearing but converge more slowly with the k-mesh. The density, the spin and orbital moments and the elements' shares have a Gaussian smearing of 0.1 eV. The PAW data and the cutoff, of 495 eV, are the defaults of the DFT code.", "The remaining notes are on the crystal's structure and ground state.", "The crystal's relaxation began in space group Cmcm with 12 atoms in the primitive cell, and ended within 0.03 Å of the higher symmetry of space group P6_3/mmc.", "The magnetic order is undecided, since the lowest states are too close to rank with confidence. DFT often gives a metal weak moments that the real one lacks, so this one's may not be real.", "The ground state leaves out spin–orbit coupling, which is strong on Ru, and can change or remove the moments, and with them the order and any gap."]}, "run_times": {"this_property": ["r²SCAN single point (12 atoms, 180 k-points, spin-polarised): 23 s on 8 vCPUs (Intel Xeon).", "NumPy and SciPy, dipolar sum over the spin density: 6 s on 8 vCPUs (Intel Xeon).", "r²SCAN single point with force-theorem magnetic anisotropy, continued from the converged state, 2 runs (12 atoms, 180 k-points, spin-polarised): 2.5 min (1,440-point k-mesh for the non-self-consistent bands) and 5.8 min (4,860-point k-mesh for the non-self-consistent bands) on 8 vCPUs (Intel Xeon).", "Together these used 70 vCPU-minutes."]}}